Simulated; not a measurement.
{"formula": "CoGa2F9", "space_group": "C2/m", "property": "phonon spectrum", "method": {"name": "harmonic phonons by finite displacements in r²SCAN+U", "program": "Our DFT code for the forces and phonopy 4.13 for the interpolation, with our own scripts for the force constants and sums", "known_error": "In our tests of r²SCAN, 11 of 136 crystals with a measured structure had an imaginary mode, and in 7 crystals whose lowest mode was at 20i to 73i cm⁻¹, VASP's lay within 9 cm⁻¹ of it."}, "notes": ["The force constants are from frozen waves at 8 distinct wavevectors, on a superlattice that is at least 10 Å across.", "Its magnetic state has less symmetry than its space group, as has any distortion that comes with it, which can split modes, and where it makes two kinds of one named point, the softer is listed.", "The LO–TO splitting is from Born charges and ε∞ found by perturbation theory in our DFT code with PBEsol+U, on the crystal as relaxed in PBEsol+U, with a U of 3.32 eV on Co, so the longitudinal modes and the highest frequency are less sure than the rest.", "The optical frequencies at Γ are without the shift of the longitudinal modes.", "The zone's boundary is listed only where a wave doubles the cell.", "The dispersion's lines are in the reciprocal axes of the conventional cell, and run from Γ up to the wave that doubles the primitive cell. A point with * is interpolated, which is least sure for the lowest branches, and can make a real mode imaginary. At ζ = 0 the longitudinal modes have their shift for that direction. The moments make some equivalent directions unlike. Each line is only one of those, and its indices don't say which.", "A negative frequency is an imaginary one.", "Wavevectors q are in the reciprocal axes of the conventional cell.", "The remaining notes are on the crystal's structure and ground state.", "In our tests on five chlorides and bromides, the gap in r²SCAN with a U was up to 1.5 eV too narrow. We have tested no fluoride, whose gap may be several eV too narrow.", "r²SCAN+U can choose the wrong magnetic order, or give one to a crystal that really has none.", "With a U, an order of the d orbitals can distort a crystal far more than it really does."], "caution": "Some of these results are doubtful; see the notes after them.", "values": {"has_imaginary_modes": true, "most_imaginary_frequency_cm-1": -77, "most_imaginary_at": "q = (0, 0, 1/2)", "highest_frequency_cm-1": 704, "optical_frequencies_at_gamma_cm-1": [54, 59, 63, 73, 76, 79, 165, 173, 174, 197, 214, 215, 235, 238, 245, 255, 261, 264, 289, 294, 304, 307, 314, 327, 458, 477, 481, 511, 569, 577, 579, 692, 703], "highest_longitudinal_frequency_at_gamma_cm-1": 704, "frequencies_at_zone_boundary_cm-1": {"q = (0, 0, 1/2)": [-77, -69, -67, 102, 103, 105, 105, 139, 146, 149, 162, 184, 186, 190, 197, 222, 233, 240, 240, 273, 274, 276, 303, 304, 332, 339, 341, 439, 447, 528, 534, 553, 571, 688, 696, 701], "q = (1, 0, 0)": [-77, 101, 112, 114, 125, 126, 132, 132, 167, 172, 179, 186, 196, 198, 205, 208, 215, 228, 233, 235, 245, 264, 281, 324, 336, 355, 357, 448, 516, 520, 525, 563, 570, 661, 678, 686], "q = (1/2, 1/2, 0)": [-67, 104, 109, 120, 123, 128, 132, 137, 161, 174, 180, 184, 192, 195, 200, 211, 218, 225, 225, 241, 250, 260, 276, 329, 343, 344, 354, 440, 498, 532, 538, 558, 570, 661, 680, 685], "q = (1, 0, 1/2)": [53, 70, 80, 81, 118, 120, 121, 134, 170, 170, 182, 196, 197, 202, 202, 214, 217, 228, 234, 241, 242, 265, 300, 317, 321, 341, 366, 459, 513, 524, 539, 572, 575, 614, 681, 692], "q = (1/2, 1/2, 1/2)": [65, 73, 77, 85, 117, 117, 122, 130, 177, 177, 182, 186, 195, 197, 198, 212, 221, 229, 234, 240, 246, 260, 301, 309, 323, 329, 384, 472, 488, 520, 552, 566, 574, 617, 683, 692]}, "dispersion_cm-1": {"(ζ, 0, 0)": {"ζ = 0": [0, 0, 0, 54, 59, 63, 73, 76, 79, 165, 173, 174, 210, 214, 235, 238, 245, 254, 261, 263, 286, 289, 294, 305, 307, 314, 332, 458, 480, 481, 511, 575, 579, 683, 692, 704], "ζ = 1/2*": [-56, 69, 78, 80, 96, 104, 124, 129, 131, 160, 177, 179, 196, 210, 216, 222, 227, 239, 246, 254, 255, 270, 280, 298, 342, 347, 352, 453, 477, 518, 525, 561, 575, 677, 686, 691], "ζ = 1": [-77, 101, 112, 114, 125, 126, 132, 132, 167, 172, 179, 186, 196, 198, 205, 208, 215, 228, 233, 235, 245, 264, 281, 324, 336, 355, 357, 448, 516, 520, 525, 563, 570, 661, 678, 686]}, "(0, ζ, 0)": {"ζ = 0": [0, 0, 0, 54, 59, 63, 73, 76, 79, 165, 173, 174, 197, 215, 235, 238, 245, 255, 261, 264, 287, 289, 294, 304, 307, 314, 327, 463, 477, 481, 511, 569, 577, 686, 692, 703], "ζ = 1/2*": [41, 51, 71, 106, 128, 135, 148, 160, 165, 166, 174, 174, 176, 196, 199, 204, 216, 225, 227, 258, 260, 269, 307, 311, 315, 351, 355, 461, 470, 517, 561, 564, 568, 664, 677, 682], "ζ = 1": [-77, 101, 112, 114, 125, 126, 132, 132, 167, 172, 179, 186, 196, 198, 205, 208, 215, 228, 233, 235, 245, 264, 281, 324, 336, 355, 357, 448, 516, 520, 525, 563, 570, 661, 678, 686]}, "(0, 0, ζ)": {"ζ = 0": [0, 0, 0, 54, 59, 63, 73, 76, 79, 165, 173, 174, 203, 214, 235, 238, 245, 253, 261, 264, 289, 290, 294, 304, 307, 314, 328, 458, 477, 481, 511, 571, 579, 688, 692, 703], "ζ = 1/4*": [-57, -46, -38, 61, 61, 83, 105, 106, 110, 161, 175, 177, 209, 211, 215, 220, 220, 258, 266, 269, 272, 273, 295, 311, 323, 328, 334, 451, 452, 512, 519, 565, 576, 688, 694, 702], "ζ = 1/2": [-77, -69, -67, 102, 103, 105, 105, 139, 146, 149, 162, 184, 186, 190, 197, 222, 233, 240, 240, 273, 274, 276, 303, 304, 332, 339, 341, 439, 447, 528, 534, 553, 571, 688, 696, 701]}}, "density_of_states": {"bin_width_cm-1": 40, "percent_of_modes": [1, 4, 10, 8, 13, 14, 10, 5, 7, 1, 0, 3, 4, 4, 5, 0, 4, 4], "percent_imaginary": 2.0}, "mean_frequency_cm-1": null, "zero_point_energy_meV_per_atom": null, "vibrational_entropy_J_per_K_mol_atoms": null, "isochoric_heat_capacity_J_per_K_mol_atoms": null}, "structure": {"cell": {"a": 9.239, "b": 5.349, "c": 6.539, "beta": 90.27}, "sites": [["Co", "2a", 0, 0, 0], ["Ga", "4i", 0.3324, 0, 0.3348], ["F", "2d", 0, 0.5, 0.5], ["F", "4f", 0.25, 0.25, 0.5], ["F", "4i", 0.1554, 0, 0.1797], ["F", "8j", 0.0939, 0.2539, 0.8373]], "relaxed_in": "r²SCAN+U (U = 2.3 eV on Co)", "starting_structure": "a calculated one, made by putting other elements into a structure from the Materials Project or the Crystallography Open Database and relaxing it with the learned potential PET-OMat"}, "ground_state": {"method": "r²SCAN+U", "program": "our DFT code", "energy_above_hull_meV_per_atom": 37, "magnetic_order": "antiferromagnetic"}, "notes_on_the_results": {"notes": ["There are imaginary modes at 4 of the 8 wavevectors that were calculated. The lowest calculated mode is 77i cm⁻¹ at q = (0, 0, 1/2). It has 100% of its kinetic energy on F. F moves furthest. So the crystal would distort at 0 K, unless zero-point motion prevents it. Heat can make such a structure stable, which harmonic phonons can't show.", "The sums over the modes don't count as values, since they need every mode to be real. With every imaginary mode, which is 2.0% of all, taken as a real one of the same size, the sums over the zone give a mean frequency of 292 cm⁻¹, a zero-point energy of 54.3 meV per atom, and at 298 K an entropy of 24.3 and a heat capacity of 20.6 J/(K·mol of atoms). The lowest gap in the spectrum runs from 384 to 439 cm⁻¹.", "The forces are those of its calculated antiferromagnetic order at 0 K.", "Its d or f orbitals are ordered, and how its modes split depends on which of their states the search found.", "The remaining notes are on the crystal's structure and ground state.", "The crystal's relaxation began in space group P-3m1 with 12 atoms in the primitive cell, and didn't keep that symmetry."]}, "run_times": {"this_property": ["Our DFT code, r²SCAN+U single point, 188 runs (spin-polarised): from 26 s (24 atoms, 96 k-points) to 2.0 min (48 atoms, 48 k-points) on 16 vCPUs (AMD EPYC), summing to 3.5 h.", "Our DFT code, PBEsol+U single point, 4 runs (24 atoms, spin-polarised): from 11 s (18 k-points, light settings) to 25 s (32 k-points) on 4 vCPUs (AMD EPYC), summing to 72 s.", "Our DFT code, PBEsol+U single point (24 atoms, 120 k-points, spin-polarised): 17 s on 16 vCPUs (AMD EPYC).", "Our DFT code, PBEsol+U search for the lowest filling of the orbitals, 2 runs (24 atoms, 8 k-points, spin-polarised, light settings): 10 to 54 s each on 4 vCPUs (AMD EPYC).", "Our DFT code, PBEsol+U relaxation (24 atoms, 32 k-points, spin-polarised, 9 steps): 25 s on 16 vCPUs (AMD EPYC).", "Our DFT code, PBEsol+U single point with band energies, 2 runs (24 atoms, 120 k-points, spin-polarised): 17 s (bands at 27 k-points) and 24 s (bands at 78 k-points) on 16 vCPUs (AMD EPYC).", "Our DFT code, PBEsol+U DFPT permittivity and Born charges with their ground state (24 atoms, 48 k-points, further k-points of its own for the field's response, spin-polarised): 2.6 min on 16 vCPUs (AMD EPYC).", "phonopy, phonon spectrum and thermal properties from given force constants (12 atoms): 6 s on 4 vCPUs (AMD EPYC).", "phonopy, phonon density of states from given force constants (12 atoms): 3 s on 4 vCPUs (AMD EPYC).", "phonopy, phonon dispersion from given force constants (12 atoms): 2 s on 4 vCPUs (AMD EPYC).", "Together these used 57 vCPU-hours."]}}